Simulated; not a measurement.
{"formula": "Cu7Zn4Ge", "space_group": "P-1", "property": "relaxed structure and formation energy", "method": {"name": "r²SCAN", "program": "dft", "known_error": "On alloys and other crystals with few anions or none in our tests, it missed measured formation enthalpies by 0.05 eV per atom and volumes by 1.5% on average. Its competing phases and elements may have used any of our builds. Put on one zero, their energies agreed within 0.13 meV per atom in nine of ten, but about one magnetic run in fifty ended in another state."}, "notes": ["A learned potential took the relaxation's first steps, and DFT finished it. No distortion of lower symmetry was looked for, except any that an order of spins or orbitals brings, so the crystal may be unstable against one.", "The hull is built from a list of measured and predicted phases of these elements, in the same method. Most of those were relaxed by a learned potential and then loosely by DFT, which in a few left the potential's cell as it was.", "In our tests the cohesive energies of 22 transition metals missed by 0.4 eV per atom on average, and a compound carries its elements' errors in proportion.", "The states at the Fermi level are averaged over about 0.1 eV.", "A label such as Cu1 counts that element's sites, in the structure's order.", "The formation energy is relative to fcc Cu, hcp Zn and diamond Ge.", "Our list of phases has no other structure of this formula, so none was compared."], "values": {"formation_energy_eV_per_atom": -0.044, "energy_above_hull_meV_per_atom": 39, "cohesive_energy_eV_per_atom": 3.13, "band_gap_eV": 0.0, "states_at_fermi_level_per_eV_per_atom": 0.24, "unenhanced_sommerfeld_coefficient_mJ_per_K2_per_mol_of_atoms": 0.56, "density_g_per_cm3": 8.67, "volume_Å3_per_atom": 12.43, "magnetic_order": "none", "dimensions_of_bonding": 3, "is_polar": false, "nearest_neighbours_Å": {"Cu–Zn": 2.53, "Cu–Cu": 2.55, "Cu–Ge": 2.56}, "neighbours": {"Cu1": "2 Ge at 2.57 Å, 4 Zn (2 at 2.58 and 2 at 2.59 Å) and 6 Cu (2 at 2.60, 2 at 2.62 and 2 at 2.65 Å) [cuboctahedron]", "Cu2 and Cu3": "6 Zn at 2.53 to 2.65 Å, 1 Ge at 2.56 to 2.57 Å and 5 Cu at 2.56 to 2.69 Å [cuboctahedron]", "Cu4": "7 Cu at 2.55 to 2.69 Å, 3 Zn (1 at 2.56, 1 at 2.57 and 1 at 2.66 Å) and 2 Ge at 2.59 and 2.65 Å [cuboctahedron]", "Zn1": "9 Cu at 2.55 to 2.66 Å and 3 Zn (1 at 2.56 and 2 at 2.66 Å) [cuboctahedron]", "Zn2": "8 Cu at 2.53 to 2.65 Å, 3 Zn (2 at 2.56 and 1 at 2.66 Å) and 1 Ge at 2.71 Å [cuboctahedron]", "Ge": "10 Cu at 2.56 to 2.65 Å and 2 Zn at 2.71 Å [cuboctahedron]"}, "lowest_mixture_of_other_formulas": [{"formula": "Cu3Zn", "space_group": "Pm-3m", "share_of_atoms": 0.632, "formation_energy_eV_per_atom": -0.076, "structure_is_by_analogy": true}, {"formula": "Cu5Zn8", "space_group": "I-43m", "share_of_atoms": 0.285, "formation_energy_eV_per_atom": -0.126, "structure_is_from": "the Materials Project"}, {"formula": "Ge", "share_of_atoms": 0.083}], "energy_above_that_mixture_meV_per_atom": 39}, "structure": {"cell": {"a": 4.558, "b": 5.137, "c": 6.876, "alpha": 76.29, "beta": 72.76, "gamma": 88.92}, "sites": [["Cu", "1a", 0, 0, 0], ["Cu", "2i", 0.1647, 0.4173, 0.3349], ["Cu", "2i", 0.3315, 0.8306, 0.6709], ["Cu", "2i", 0.4981, 0.2488, 0.9984], ["Zn", "2i", 0.1729, 0.9216, 0.333], ["Zn", "2i", 0.3364, 0.329, 0.662], ["Ge", "1c", 0, 0.5, 0]], "relaxed_in": "r²SCAN", "before_relaxation": {"source": "a calculated one from the Alexandria database", "space_group": "P-1", "cell": {"a": 4.62, "b": 5.248, "c": 6.95, "alpha": 76.92, "beta": 72.26, "gamma": 89.16}, "sites": [["Cu", "1a", 0, 0, 0], ["Cu", "2i", 0.166, 0.4175, 0.335], ["Cu", "2i", 0.3312, 0.8307, 0.6706], ["Cu", "2i", 0.4981, 0.2493, 0.9993], ["Zn", "2i", 0.1727, 0.9222, 0.3316], ["Zn", "2i", 0.3368, 0.3287, 0.6624], ["Ge", "1c", 0, 0.5, 0]]}}, "notes_on_the_results": {"notes": ["The relaxed crystal is itself among the listed phases, one from Alexandria.", "No lower state came from starting with parallel spins."]}, "run_times": {"relaxation_and_ground_state": ["The learned potential PET-MAD, first guess at the structure, which DFT may not use (12 atoms): 15 s on 4 vCPUs (Intel Xeon).", "r²SCAN single point, 5 runs (12 atoms): from 25 s (240 k-points, spin-polarised, light settings) to 2.1 min (630 k-points) on 4 vCPUs, summing to 4.0 min.", "r²SCAN relaxation, 2 runs (12 atoms): 16 s (280 k-points, 5 steps) and 55 s (630 k-points, 8 steps) on 16 vCPUs (AMD EPYC).", "r²SCAN single point with band energies (12 atoms, 320 k-points, bands at 805 k-points): 2.1 min on 4 vCPUs (Intel Xeon Platinum 8175M).", "Together these used 44 vCPU-minutes."]}}